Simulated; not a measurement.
{"formula": "NiSc6Br10", "space_group": "P-1", "property": "refractive index and optical absorption", "method": {"name": "r²SCAN+rVV10 by independent particles, moved to HSE06's gap, without excitons, local fields, phonons or spin–orbit coupling", "program": "dft", "known_error": "In our tests on 54 crystals with direct gaps over 1.2 eV, it missed the refractive index measured below the gap by 3% on average, while Abbe numbers were about a quarter too high, and absorption near the edge was often only half the measured."}, "notes": ["The onsets share the error of HSE06's gap. In our tests on eight compounds of Cr, Fe, Co or Ni without moments, HSE06's gap was always wider than the measured one, by 0.5 to 2.3 eV, about as much as it lay above plain r²SCAN's.", "Coordinates of k are in the reciprocal axes of the conventional cell."], "caution": "Some of these results are doubtful; see the notes after them.", "structure": {"cell": {"a": 6.764, "b": 8.516, "c": 8.542, "alpha": 107.55, "beta": 97.04, "gamma": 104.94}, "sites": [["Ni", "1a", 0, 0, 0], ["Sc", "2i", 0.0289, 0.7069, 0.9111], ["Sc", "2i", 0.1171, 0.0407, 0.7535], ["Sc", "2i", 0.3568, 0.1305, 0.1713], ["Br", "2i", 0.0878, 0.3704, 0.8199], ["Br", "2i", 0.2111, 0.7367, 0.6478], ["Br", "2i", 0.2624, 0.0886, 0.4622], ["Br", "2i", 0.3554, 0.4542, 0.274], ["Br", "2i", 0.4536, 0.8168, 0.0921]], "relaxed_in": "r²SCAN+rVV10", "starting_structure": "a guess, made by putting other elements into another crystal's structure, and relaxing or resizing it with learned potentials"}, "values": {"refractive_index_at_long_wavelengths": 2.66, "electronic_permittivity": 7.06, "refractive_index_at_589_nm": 1.98, "refractive_index_at_589_nm_by_polarisation": {"at 57° from c": 1.86, "at 21° from a": 1.94, "at 27° from b": 2.15}, "birefringence_at_long_wavelengths": 0.086, "birefringence_at_589_nm": 0.285, "abbe_number": null, "onset_of_direct_absorption_at_1_per_μm_eV": 1.22, "onset_above_band_gap_eV": 0.1, "onset_of_direct_absorption_at_10_per_μm_eV": 1.37, "direct_absorption_at_589_nm_per_μm": 5.3, "efficiency_of_an_ideal_solar_cell_0.5_μm_thick_by_direct_absorption_percent": 29.5}, "ground_state": {"method": "r²SCAN+rVV10", "program": "dft", "energy_above_hull_meV_per_atom": 0, "magnetic_order": "none"}, "notes_on_the_results": {"notes": ["Every transition is moved up by 0.39 eV, which makes the least direct gap 1.22 eV, as in HSE06. The band gap in HSE06 is 1.12 eV, and without phonons nothing is absorbed between the two.", "The transition across r²SCAN+rVV10's least direct gap, at the zone-boundary point k = (0.5, 0, 0), is weak: its Kane energy 2|p|²/m is 0.09 eV, as a mean over polarisations. No transition at that point up to 3.0 eV higher has a mean Kane energy of 1 eV.", "The polarisations' onsets lie close together: their spread, from where one reaches 1 per μm to where all do, is 0.04 eV.", "Up to 8 eV, the mean ε₂, smoothed by 0.1 eV, has peaks of 7.9 at 1.6 eV, 2.8 at 2.4 eV, 6.0 at 3.4 eV and 5.6 at 5.4 eV.", "Light of 589 nm lies above the direct gap, so the index there is the real part of a complex one, which we haven't tested and which can change fast with the wavelength. The mean index rises by 0.3057 from 656 to 486 nm, for an Abbe number of 3.3, which doesn't count, since the crystal absorbs at or near those wavelengths.", "Sunlight (AM1.5G) offers 43.6 mA/cm² above the band gap of 1.12 eV, of which a film 500 nm thick on a mirror, with no reflection at its front, absorbs 38.7 by direct transitions. With only the radiative loss of a perfect absorber with that gap, a film's efficiency would be 29.5%.", "The remaining notes are on the crystal's structure and ground state.", "At its size, the gap in r²SCAN+rVV10 is typically 20 to 40% too narrow, by our tests, and can be under half the real one."]}, "run_times": {"this_property": ["HSE06 single point with band energies (17 atoms, 36 k-points, bands at 6 k-points): 38 s on 32 vCPUs (Intel Xeon).", "HSE06 single point (17 atoms, 36 k-points): 35 s on 32 vCPUs (Intel Xeon).", "r²SCAN+rVV10 single point with independent-particle optics (17 atoms, 80 k-points, 40-point k-mesh for the optics, 192 bands, k·p interpolation between the k-points): 2.0 min on 16 vCPUs (Intel Xeon).", "r²SCAN+rVV10 single point with independent-particle optics (17 atoms, 80 k-points, 1 k-point for the optics, 61 empty bands): 19 s on 16 vCPUs (AMD EPYC).", "Together these used 76 vCPU-minutes."]}}